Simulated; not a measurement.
{"formula": "Co5Al", "space_group": "Cmmm", "property": "phonon-limited electrical resistivity", "method": {"name": "Harmonic phonons and their coupling to each spin's electrons by linear response in PBEsol, without spin–orbit coupling, and then the Boltzmann equation with the spins held in the ground state's order, whose result our own script scales to the converged plasma energies", "program": "dft", "known_error": "It leaves out magnons and disorder of the spins, and in our tests it gave 0.24 to 0.79 times the measured resistivities of seven magnets that are ordered at 300 K, and Fe's current a polarisation of 21%, against 77% measured in a film (arXiv:2412.20531)."}, "notes": ["The mesh of phonons stands for a supercell 13 Å wide.", "The resistivity that is given without an axis is the inverse of the conductivity's mean over directions, any mean free path is a mean too, and each plasma energy a root mean square.", "The current is shared between the spins by Ziman's formula, as if only phonons scattered, and no collision flipped a spin.", "Magnons and disorder of the spins are left out. They add to the resistivity and mix the two spins' currents, the more so the nearer the ordering temperature is, which isn't calculated here.", "A magnet's phonons are interpolated plainly, with no correction from the mesh for the Fermi surface, which can put λ a fifth or more off.", "These numbers are for spins that are held in order, which can itself make directions differ. If the real crystal orders only below 300 K, or not at all, then at 300 K its current isn't polarised, and any disordered moments may scatter more than the phonons do.", "It's in PBEsol since we don't run r²SCAN's linear response on magnets.", "The remaining notes are on the crystal's structure and ground state.", "r²SCAN puts the magnetic metals Cr, Fe and Co too low in energy beside many of their compounds, so one that has been made can seem unstable, most of all where that element is among its competing phases.", "r²SCAN can give a metal moments that are too large, or that the real one lacks, and can choose the wrong order."], "caution": "Some of these results are doubtful; see the notes after them.", "values": {"resistivity_300K_microohm_cm": 10, "resistivity_by_axis_300K_microohm_cm": {"a": 8.8, "b": 14, "c": 8.9}, "current_weighted_mean_free_path_300K_nm": 19, "currents_spin_polarisation_towards_the_majority_percent": 88, "carriers_by_spin": {"majority": {"plasma_energy_eV": 3.6, "states_at_fermi_level_per_eV_per_atom": 0.24, "electron_phonon_coupling_lambda": 0.12, "transport_electron_phonon_coupling": 0.13}, "minority": {"plasma_energy_eV": 2.6, "states_at_fermi_level_per_eV_per_atom": 1.15, "electron_phonon_coupling_lambda": 0.99, "transport_electron_phonon_coupling": 1.08}}}, "structure": {"cell": {"a": 3.573, "b": 10.508, "c": 3.594}, "sites": [["Co", "2a", 0, 0, 0], ["Co", "4i", 0, 0.3298, 0], ["Co", "4j", 0, 0.1721, 0.5], ["Al", "2c", 0.5, 0, 0.5]], "relaxed_in": "r²SCAN", "starting_structure": "a calculated one from the Alexandria database"}, "ground_state": {"method": "r²SCAN", "program": "dft", "energy_above_hull_meV_per_atom": 73, "magnetic_order": "ferromagnetic"}, "notes_on_the_results": {"notes": ["The values aren't for the structure given, but for the one to which it relaxes again in PBEsol, where its volume is 4.5% smaller and its cell's proportions change by 3%. The moments within its atoms' spheres are 23% below the ground state's, and its net moment is 6.48 μB per formula unit, against the ground state's 8.23.", "Any mean free path isn't scaled to the converged plasma energies, and its convergence wasn't checked. With an eighth of the points on the mesh for the Fermi surface, the resistivity differs by up to 2%. For a spin that carries much of the current, the density of states on the mesh for the Fermi surface is 4% below the converged one, so λ is probably about as much too low. The phonons' own mesh wasn't refined. At q = (0.5, 0.5, 0) and q = (0.5, 0.5, 0.5) in the reciprocal axes of the cell that is given, where a distortion would double the primitive cell, the phonons are merely interpolated, so an instability there could be missed."]}, "run_times": {"this_property": ["PBEsol single point, 2 runs (6 atoms, spin-polarised): 10 s (160 k-points) and 32 s (1,344 k-points) on 4 vCPUs (Intel Xeon).", "PBEsol relaxation (6 atoms, 576 k-points, spin-polarised, 6 steps): 11 s on 16 vCPUs (Intel Xeon).", "PBEsol DFPT electron–phonon coupling with its ground state and Boltzmann resistivity (6 atoms, 648 k-points, 24-point q-mesh, 12,288-point fine k- and q-mesh, spin-polarised): 61 min on 60 vCPUs (Intel Xeon).", "Together these used 61 vCPU-hours."]}}